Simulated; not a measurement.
{"material": "Pnma Co₂Si(001) on I4/mcm W₅Si₃(110)", "family": "joints between two conductors", "design": {"substrate": "W5Si3", "film": "Co2Si", "fit": 1}, "method": "One abrupt interface between two stoichiometric slabs in vacuum, at 0 K, with the film strained to the substrate. Indices are on the axes of each space group's standard setting. Each crystal was relaxed beforehand in r²SCAN+rVV10 in VASP. The learned potential PET-MAD ranked its faces and endings, and with D3 chose the arrangement, and but for magnetic metals and some other magnets set the film's thinning and inner displacements and each slab's far face, which DFT holds as they are. r²SCAN+rVV10 in our DFT code (PAW, 480 eV, dipole correction) relaxed up to 6 Å on each side of the interface, and the same atoms of each slab alone, for up to three pairs of endings. The values are those of the pair with the highest work of separation less the cost of its two cuts, which is the potential's less what the bare slabs gain in DFT.", "check_against_measurements": {"summary": "The works were compared with published values for 30 pairs. The 6 pairs of solid elements, whose values rest on estimated surface energies, were 0.27 J/m² off (root mean square), but the 24 of a metal on a carbide, nitride or boride, mostly measured as liquid drops and then raised by 28% (the median by which the solid metals' calculated surface energies exceed their liquids' measured surface tensions), were 1.3 J/m² too high on average, and their differences hardly beat predicting none (1.15 against 1.26 J/m²). The work functions of 41 faces, nearly all of elements, were 0.31 eV off, and 0.11 eV too low on average. Works between other compounds, and the distance, are unchecked. About a fifth of the library was added after this comparison: most of its magnets, ordered alloys and semimetals, every crystal of over 24 atoms, and those with Pr, Nd or a noble gas.", "properties": {"work of separation": {"bar": "missed, with an error in a change of 1.18 J/m², against a bar of 0.45 and 1.44 for predicting no change", "least_change_taken_as_resolved": "1.45 J/m²"}, "contact potential": {"bar": "missed, with an error in a change of 0.41 eV, against a bar of 0.30 and 0.82 for predicting no change", "least_change_taken_as_resolved": "0.45 eV"}}}, "warnings": ["Co₂Si is taken to have no magnetic order, and so has no spin here, whether or not r²SCAN would give it a moment.", "Nothing tests how far the two crystals would react in time, or whether this interface could be grown. Other faces, endings or oxygen contents can give very different values."], "substrate": {"formula": "W5Si3", "space_group": "I4/mcm", "lattice_lengths_A": [9.595, 9.595, 4.925], "face": "(110)", "cells_in_the_ending": 1, "outer_planes_before_relaxing": "W₂Si, W₂ at 1.0 Å, W₂Si₂ at 2.4 Å", "on_the_relaxed_bare_face": "each element's outermost atom lies at a depth of 0.0 Å for Si and 0.3 Å for W", "bare_work_function_eV": 4.7}, "film": {"formula": "Co2Si", "space_group": "Pnma", "lattice_lengths_A": [4.798, 3.659, 6.982], "face": "(001)", "cells_in_the_ending": 1, "outer_planes_before_relaxing": "CoSi, Co at 1.1 Å, Co at 1.5 Å, CoSi at 2.4 Å", "on_the_relaxed_bare_face": "each element's outermost atom lies at a depth of 0.0 Å for Co and 0.2 Å for Si", "note": "The lattice lengths are the unstrained crystal's, and the bare levels the strained film's.", "bare_work_function_eV": 4.75}, "fit": "4 cells of Co₂Si(001) on 2 of W₅Si₃(110), with [010] along [1-1-1], in 66.8 Å² and 160 atoms; the film is strained by −0.8% and −4.1% in the plane and +2.0% along its normal", "values": {"work_of_separation_J_per_m2": 4.55, "shortest_distance_across_A": 2.16, "contact_potential_eV": 0.05}, "standard_errors": {"work_of_separation_J_per_m2": 0.09, "contact_potential_eV": 0.13, "shortest_distance_across_A": 0.01}, "definitions": {"work_of_separation_J_per_m2": "The energy to part the interface into two relaxed slabs, with the film still strained.", "shortest_distance_across_A": "The shortest distance between an atom of the substrate and one of the film.", "contact_potential_eV": "The film's work function less the substrate's, on the bare faces that join.", "standard_errors": "Rough allowances for tied endings, a field in a slab, charge in r²SCAN's bands or a semimetal's gap on the k-mesh. They aren't statistical, and leave out the method's own error."}, "search": ["the learned potential PET-MAD, with D3's dispersion, relaxed 30 placings of 3 pairs of endings, and has a work of separation of 4.71 J/m² for this one", "W₅Si₃ ends, before relaxing and in one cell of its face, in W₂Si, W₂ at 1.0 Å, W₂Si₂ at 2.4 Å", "Co₂Si ends, before relaxing and in one cell of its face, in CoSi, Co at 1.1 Å, Co at 1.5 Å, CoSi at 2.4 Å"], "other_endings": ["in the same DFT with W₅Si₃ ending in Si, W₂Si at 1.0 Å, W₂ at 2.0 Å (the cut goes through a plane of Si₂, and leaves it partly filled, with Si), which ranks 0.24 J/m² behind: contact potential −0.21 eV and work of separation 4.37 J/m², with a bare work function of 4.96 eV for W₅Si₃ and Co–Si nearest across (its joined cell's furthest atom, of Si, moved 2.21 Å; less sure, for a rearranged joined cell)", "in the same DFT with W₅Si₃ ending in Si₂, W₂Si at 1.0 Å, W₂ at 2.0 Å, which ranks 0.90 J/m² behind: contact potential −0.08 eV and work of separation 3.67 J/m², with a bare work function of 4.83 eV for W₅Si₃ and Co–Si nearest across (its joined cell's furthest atom, of Co, moved 1.52 Å; less sure, for a rearranged joined cell)", "another pair of endings ties with the first, in this ranking or in the potential's alone, so its values could have come first"], "bonding": "shortest distance across 2.16 Å (Co–Si, the film's atom first); contacts within 1.17 times their covalent radii and 0.7 Å of both atoms' shortest: Co–Si 6.0 per nm² at 2.16–2.32 Å, Si–W 12.0 per nm² at 2.39–2.86 Å, Co–W 26.9 per nm² at 2.40–3.00 Å", "structure": {"cell_A": [[-2.463, 6.785, 0.0], [-9.851, 0.0, 0.0], [0.0, 0.0, 40.32]], "symbols": "Si Si W W Si W W W W Si Si W W Si W W Si Si W W Si W W W W Si Si W W Si W W Si Si W W Si W W W W Si Si W W Si W W Si Si W W Si W W W W Si Si W W Si W W Co Si Co Co Si Co Co Si Co Co Si Co Co Si Co Co Si Co Co Si Co Co Si Co Co Si Co Co Si Co Co Si Co Co Si Co Co Si Co Co Si Co Co Si Co Co Si Co Co Si Co Co Si Co Co Si Co Co Si Co Co Si Co Co Si Co Co Si Co Co Si Co Co Si Co Co Si Co Co Si Co Co Si Co Co Si Co Co Si Co Co Si Co Co Si Co", "substrate_atoms": 64, "positions_from_the_learned_potential_A": [[-3.7, 0.01, 6.56], [-1.24, 0.0, 6.57], [-9.85, 4.76, 7.68], [-9.85, 2.03, 7.67], [-2.47, 3.39, 7.66], [-2.46, 1.05, 8.62], [-2.46, 5.73, 8.62], [-8.62, 3.39, 10.05], [-11.08, 3.39, 10.05], [-9.85, 5.69, 10.01], [-9.85, 1.1, 10.01], [-2.46, 5.78, 11.37], [-2.46, 1.0, 11.37], [-2.46, 3.39, 12.29], [-9.85, 2.03, 12.4], [-9.85, 4.76, 12.4], [-1.23, 0.0, 13.41], [-3.69, 0.0, 13.41], [-2.46, 4.75, 14.41], [-2.46, 2.04, 14.41], [-9.88, 3.38, 14.52], [-9.86, 0.99, 15.44], [-9.86, 5.76, 15.43], [-11.07, 3.4, 16.85], [-8.63, 3.37, 16.78], [-2.44, 5.67, 16.8], [-2.49, 1.12, 16.8], [-9.83, 5.81, 18.2], [-9.92, 0.95, 18.17], [-9.72, 3.19, 19.19], [-2.44, 1.98, 19.19], [-2.4, 4.91, 19.21], [-8.62, 0.01, 6.56], [-6.16, 0.0, 6.57], [-4.93, 4.76, 7.68], [-4.92, 2.03, 7.67], [-7.39, 3.39, 7.66], [-7.39, 1.05, 8.62], [-7.39, 5.73, 8.62], [-3.69, 3.39, 10.05], [-6.16, 3.39, 10.05], [-4.92, 5.69, 10.01], [-4.92, 1.1, 10.01], [-7.39, 5.78, 11.37], [-7.39, 1.0, 11.37], [-7.39, 3.39, 12.29], [-4.93, 2.03, 12.4], [-4.93, 4.76, 12.4], [-6.16, 0.0, 13.41], [-8.62, 0.0, 13.41], [-7.39, 4.75, 14.39], [-7.39, 2.03, 14.38], [-4.88, 3.4, 14.51], [-4.9, 1.01, 15.43], [-4.91, 5.78, 15.45], [-6.15, 3.4, 16.73], [-3.69, 3.4, 16.83], [-7.4, 5.68, 16.74], [-7.39, 1.09, 16.71], [-4.89, 5.85, 18.23], [-4.89, 0.95, 18.21], [-5.0, 3.47, 19.02], [-7.31, 1.99, 18.98], [-7.41, 4.71, 19.02], [-6.92, 3.48, 33.76], [-4.82, 4.32, 33.6], [-7.4, 1.36, 32.79], [-5.23, 2.22, 32.45], [-6.84, 3.53, 31.54], [-4.64, 4.38, 31.25], [-6.86, 1.59, 30.4], [-4.63, 2.46, 30.09], [-6.23, 3.77, 29.27], [-4.08, 4.62, 28.86], [-6.76, 1.62, 28.07], [-4.69, 2.44, 27.76], [-6.8, 3.54, 26.85], [-4.73, 4.36, 26.54], [-7.43, 1.37, 25.79], [-5.25, 2.22, 25.35], [-6.89, 3.51, 24.56], [-4.63, 4.43, 24.17], [-6.9, 1.56, 23.49], [-4.57, 2.51, 23.05], [-6.26, 3.69, 22.22], [-4.65, 4.85, 20.82], [-6.8, 1.53, 21.31], [-4.76, 2.1, 20.66], [-5.69, 0.09, 33.76], [-3.59, 0.93, 33.6], [-8.63, 4.75, 32.79], [-6.46, 5.61, 32.45], [-5.61, 0.14, 31.54], [-3.41, 0.99, 31.25], [-8.09, 4.98, 30.4], [-5.86, 5.85, 30.09], [-5.0, 0.38, 29.27], [-2.85, 1.23, 28.86], [-8.0, 5.01, 28.07], [-5.93, 5.83, 27.76], [-5.57, 0.14, 26.85], [-3.5, 0.97, 26.54], [-8.64, 4.74, 25.77], [-6.47, 5.59, 25.33], [-5.66, 0.11, 24.6], [-3.38, 0.96, 24.22], [-8.1, 4.98, 23.43], [-5.79, 5.84, 22.84], [-5.02, 0.42, 22.37], [-2.84, 1.27, 21.84], [-7.8, 5.31, 21.3], [-6.24, 6.72, 20.24], [-1.38, 1.78, 33.76], [-9.13, 2.62, 33.6], [-4.32, 6.44, 32.79], [-9.54, 0.52, 32.45], [-1.3, 1.83, 31.54], [-8.95, 2.69, 31.25], [-3.78, 6.68, 30.4], [-8.94, 0.76, 30.09], [-10.54, 2.08, 29.27], [-8.39, 2.92, 28.86], [-3.69, 6.71, 28.07], [-9.0, 0.74, 27.76], [-1.26, 1.84, 26.85], [-9.04, 2.66, 26.54], [-4.32, 6.45, 25.71], [-9.56, 0.51, 25.31], [-1.31, 1.8, 24.53], [-9.01, 2.69, 24.1], [-3.74, 6.75, 23.18], [-8.99, 0.82, 22.81], [-10.52, 2.16, 21.76], [-8.41, 3.11, 21.2], [-1.21, 0.09, 20.57], [-8.69, 0.33, 20.38], [-2.61, 5.18, 33.76], [-10.36, 6.02, 33.6], [-3.09, 3.05, 32.79], [-10.77, 3.91, 32.45], [-2.53, 5.22, 31.54], [-10.18, 6.08, 31.25], [-2.55, 3.29, 30.4], [-10.17, 4.15, 30.09], [-11.78, 5.47, 29.27], [-9.62, 6.32, 28.86], [-2.45, 3.31, 28.07], [-10.23, 4.14, 27.76], [-2.49, 5.23, 26.85], [-10.27, 6.06, 26.54], [-3.1, 3.06, 25.73], [-10.8, 3.91, 25.33], [-2.58, 5.23, 24.47], [-10.23, 6.07, 24.31], [-2.45, 3.27, 23.36], [-10.21, 4.18, 22.9], [-2.13, 5.41, 21.9], [-9.69, 6.33, 22.13], [-2.87, 3.42, 21.21], [-10.05, 4.89, 20.49]], "relaxed_positions_A": [[-3.7, 0.01, 6.56], [-1.24, 0.0, 6.57], [-9.85, 4.76, 7.68], [-9.85, 2.03, 7.67], [-2.47, 3.39, 7.66], [-2.46, 1.05, 8.62], [-2.46, 5.73, 8.62], [-8.62, 3.39, 10.05], [-11.08, 3.39, 10.05], [-9.85, 5.69, 10.01], [-9.85, 1.1, 10.01], [-2.46, 5.78, 11.37], [-2.46, 1.0, 11.37], [-2.46, 3.39, 12.29], [-9.85, 2.03, 12.4], [-9.85, 4.76, 12.4], [-1.23, 0.0, 13.41], [-3.69, 0.0, 13.41], [-2.47, 4.76, 14.43], [-2.47, 2.03, 14.43], [-9.88, 3.39, 14.52], [-9.86, 1.01, 15.44], [-9.86, 5.76, 15.43], [-11.09, 3.38, 16.84], [-8.64, 3.38, 16.78], [-2.44, 5.67, 16.82], [-2.51, 1.12, 16.81], [-9.84, 5.82, 18.18], [-9.93, 0.94, 18.22], [-9.8, 3.21, 19.21], [-2.49, 1.97, 19.19], [-2.4, 4.9, 19.22], [-8.62, 0.01, 6.56], [-6.16, 0.0, 6.57], [-4.93, 4.76, 7.68], [-4.92, 2.03, 7.67], [-7.39, 3.39, 7.66], [-7.39, 1.05, 8.62], [-7.39, 5.73, 8.62], [-3.69, 3.39, 10.05], [-6.16, 3.39, 10.05], [-4.92, 5.69, 10.01], [-4.92, 1.1, 10.01], [-7.39, 5.78, 11.37], [-7.39, 1.0, 11.37], [-7.39, 3.39, 12.29], [-4.93, 2.03, 12.4], [-4.93, 4.76, 12.4], [-6.16, 0.0, 13.41], [-8.62, 0.0, 13.41], [-7.39, 4.76, 14.41], [-7.39, 2.03, 14.4], [-4.88, 3.4, 14.51], [-4.92, 1.02, 15.44], [-4.92, 5.78, 15.45], [-6.16, 3.38, 16.74], [-3.7, 3.42, 16.85], [-7.39, 5.68, 16.76], [-7.43, 1.09, 16.73], [-4.95, 5.85, 18.25], [-4.91, 0.96, 18.21], [-5.01, 3.47, 19.06], [-7.34, 2.01, 19.0], [-7.43, 4.72, 19.03], [-6.88, 3.48, 33.83], [-4.78, 4.32, 33.68], [-7.36, 1.35, 32.87], [-5.19, 2.21, 32.53], [-6.8, 3.52, 31.61], [-4.6, 4.38, 31.33], [-6.82, 1.59, 30.48], [-4.59, 2.45, 30.17], [-6.19, 3.77, 29.34], [-4.04, 4.62, 28.93], [-6.72, 1.61, 28.15], [-4.65, 2.44, 27.84], [-6.76, 3.53, 26.93], [-4.69, 4.36, 26.62], [-7.37, 1.37, 25.85], [-5.2, 2.24, 25.4], [-6.86, 3.51, 24.59], [-4.61, 4.43, 24.21], [-6.86, 1.56, 23.55], [-4.55, 2.51, 23.07], [-6.28, 3.68, 22.22], [-4.64, 4.83, 20.83], [-6.84, 1.53, 21.35], [-4.78, 2.07, 20.68], [-5.65, 0.08, 33.83], [-3.55, 0.92, 33.68], [-8.59, 4.74, 32.87], [-6.42, 5.61, 32.53], [-5.57, 0.13, 31.61], [-3.37, 0.99, 31.33], [-8.05, 4.98, 30.48], [-5.82, 5.85, 30.17], [-4.96, 0.38, 29.34], [-2.81, 1.22, 28.93], [-7.95, 5.01, 28.15], [-5.88, 5.83, 27.84], [-5.53, 0.14, 26.93], [-3.46, 0.96, 26.62], [-8.59, 4.73, 25.83], [-6.41, 5.59, 25.4], [-5.59, 0.12, 24.66], [-3.37, 0.95, 24.26], [-8.07, 4.99, 23.48], [-5.77, 5.82, 22.84], [-5.03, 0.41, 22.39], [-2.82, 1.28, 21.87], [-7.83, 5.3, 21.32], [-6.23, 6.7, 20.27], [-1.34, 1.78, 33.83], [-9.09, 2.62, 33.68], [-4.28, 6.44, 32.87], [-9.5, 0.52, 32.53], [-1.26, 1.83, 31.61], [-8.91, 2.68, 31.33], [-3.74, 6.67, 30.48], [-8.9, 0.76, 30.17], [-10.5, 2.07, 29.34], [-8.35, 2.92, 28.93], [-3.64, 6.7, 28.15], [-8.96, 0.74, 27.84], [-1.22, 1.84, 26.93], [-9.0, 2.66, 26.62], [-4.27, 6.45, 25.78], [-9.51, 0.52, 25.37], [-1.29, 1.79, 24.58], [-8.97, 2.7, 24.18], [-3.74, 6.73, 23.26], [-8.95, 0.76, 22.98], [-10.45, 2.06, 21.95], [-8.47, 3.12, 21.1], [-1.23, 0.09, 20.6], [-8.76, 0.4, 20.46], [-2.57, 5.17, 33.83], [-10.32, 6.01, 33.68], [-3.05, 3.05, 32.87], [-10.73, 3.91, 32.53], [-2.49, 5.22, 31.61], [-10.14, 6.08, 31.33], [-2.51, 3.28, 30.48], [-10.13, 4.15, 30.17], [-11.73, 5.46, 29.34], [-9.58, 6.31, 28.93], [-2.41, 3.31, 28.15], [-10.19, 4.13, 27.84], [-2.45, 5.23, 26.93], [-10.23, 6.05, 26.62], [-3.05, 3.06, 25.78], [-10.75, 3.91, 25.39], [-2.53, 5.23, 24.51], [-10.14, 6.06, 24.39], [-2.41, 3.27, 23.4], [-10.17, 4.17, 22.88], [-2.12, 5.39, 21.9], [-9.7, 6.32, 22.17], [-2.86, 3.41, 21.24], [-10.03, 4.99, 20.43]], "largest_force_eV_per_A": 0.068}, "notes_on_the_results": {"warnings": ["Co₂Si relaxed to a volume 6% under that of the measured structure from which it started."]}, "run_times": ["structure search with the learned potential PET-MAD and D3 (160 atoms): 348 s on 16 vCPUs (AMD EPYC).", "r²SCAN+rVV10 relaxation of a slab in our DFT code, 7 runs (64 to 160 atoms): 92 to 960 s each on 16 vCPUs (AMD EPYC, Intel Xeon).", "r²SCAN+rVV10 single point of a slab in our DFT code, 3 runs (160 atoms): 260 to 274 s each on 60 vCPUs (AMD EPYC, Intel Xeon).", "r²SCAN+rVV10 single point of a slab in our DFT code, 4 runs (64 to 96 atoms): 45 to 323 s each on 16 vCPUs (AMD EPYC, Intel Xeon)."]}